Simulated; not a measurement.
{"formula": "K4VF6", "space_group": "R-3c", "property": "Bader charges", "method": {"name": "r²SCAN+U (U = 1 eV on V), with Bader's analysis of the density", "program": "our DFT code", "known_error": "In our tests on over 100 crystals, our DFT code's and VASP's mean charges of an element differed by 0.01 e in the median, and by about 0.3 e at most, in perchlorates, where our DFT code's match a calculation with all the electrons."}, "notes": ["A Bader charge is not an oxidation state: in a salt it's usually smaller, and in an alloy it also counts how the atoms share the space.", "Our own script averages the atoms' charges, and gives any maximum of the density on a bond between two like atoms of a non-metal or metalloid to those atoms.", "The remaining notes are on the crystal's structure and ground state.", "In our tests on five chlorides and bromides, the gap in r²SCAN with a U was up to 1.5 eV too narrow. We have tested no fluoride, whose gap may be several eV too narrow.", "r²SCAN+U can choose the wrong magnetic order, or give one to a crystal that really has none."], "caution": "The crystal's structure or ground state is in some doubt; see the notes after the results.", "structure": {"cell": {"a": 10.059, "c": 12.583}, "sites": [["K", "6a", 0, 0, 0.25], ["K", "18e", 0.3649, 0, 0.25], ["V", "6b", 0, 0, 0], ["F", "36f", 0.0243, 0.1804, 0.4032]], "relaxed_in": "r²SCAN+U (U = 1 eV on V)", "starting_structure": "a calculated one from the Alexandria database"}, "values": {"mean_charges_e": {"K": 0.88, "V": 1.58, "F": -0.85}, "mean_basin_volumes_Å3": {"K": 19.1, "V": 9.9, "F": 15.9}}, "ground_state": {"method": "r²SCAN+U", "program": "our DFT code", "energy_above_hull_meV_per_atom": 6, "magnetic_order": "antiferromagnetic", "kind_of_order_is_decided_in_this_method": false}, "notes_on_the_results": {"notes": ["The remaining notes are on the crystal's structure and ground state.", "The magnetic order is undecided, since the lowest states are too close to rank with confidence.", "The gap depends on the order: in r²SCAN+U and on the same k-points, another state, with a net moment of 3.0 μB per formula unit, has a gap that is 0.07 eV narrower."]}, "run_times": {"this_property": ["Our DFT code, r²SCAN+U single point with Bader charges (22 atoms, 108 k-points, spin-polarised): 27 s on 16 vCPUs (Intel Xeon)."]}}